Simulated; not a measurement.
{"formula": "MgGa2Se2S2", "space_group": "R-3m", "property": "point defect", "of": {"defect": "Se vacancy"}, "method": {"name": "DD-RSH-CAM supercell at one k-point, with the atoms held where r²SCAN+rVV10 left them after a search in PBEsol, and corrected for its size", "program": "VASP 6.6.1, with our DFT code for the band gap and the permittivities, and pydefect 0.10.1 for the correction", "known_error": "Seven anion vacancies' levels were 0.2 eV from measured ones on average."}, "notes": ["Charges from +2 to −2 were calculated, in a supercell of 49 atoms whose images lie 10.1 Å apart. There, at one mean-value k-point, away from Γ, VASP relaxed 13 defect structures with PBEsol, and then, with r²SCAN+rVV10, the best at each charge that the defect held. A relaxation stops, often at its first step in the second functional, once it is predicted to gain under 4 meV more in the first or 8 meV in the second, and that gain is counted. One that runs out of steps may have up to 50 meV left. The size correction (after Kumagai and Oba) uses a static permittivity of 6.6 to 10.4 by axis.", "The remaining notes are on the crystal's structure and ground state.", "The gap in r²SCAN+rVV10 is typically 20 to 30% too narrow, by our tests."], "caution": "Some of these results are doubtful; see the notes after them.", "structure": {"cell": {"a": 3.806, "c": 37.604}, "sites": [["Mg", "3a", 0, 0, 0], ["Ga", "6c", 0, 0, 0.2401], ["Se", "6c", 0, 0, 0.1227], ["S", "6c", 0, 0, 0.2982]], "relaxed_in": "r²SCAN+rVV10", "starting_structure": "a calculated one, made by putting other elements into a structure from the Materials Project or the Crystallography Open Database and relaxing it with the learned potential PET-OMat"}, "values": {"host_band_gap_eV": 2.99, "stable_charges": [2, 0, -1, -2], "further_charges_may_be_stable": true, "transition_levels": [{"charges": "+2/0", "above_valence_band_eV": 1.17, "below_conduction_band_eV": 1.82}, {"charges": "0/-1", "above_valence_band_eV": 2.31, "below_conduction_band_eV": 0.68}, {"charges": "-1/-2", "above_valence_band_eV": 2.4, "below_conduction_band_eV": 0.59}]}, "ground_state": {"method": "r²SCAN+rVV10", "program": "our DFT code", "energy_above_hull_meV_per_atom": 0, "magnetic_order": "none"}, "notes_on_the_results": {"notes": ["VASP then ran DD-RSH-CAM on five of the defect's structures and on the perfect cell, with the atoms held. Those are the states that were stable in r²SCAN or might become so, and the hybrid hasn't tested any other charge. The valence-band top is the perfect cell's highest level, moved by r²SCAN's step from its k-point to the true top, and the gap of 3.0 eV is DD-RSH-CAM's by our DFT code. DD-RSH-CAM's share of exact exchange falls from 100% at short range to 17% at long range, which is the inverse of the crystal's electronic permittivity, and is half way between at 0.4 Å.", "As the Fermi level rises through the gap, the defect's charge goes from +2 to 0, then −1, then −2. (+2/0) lies 1.17 eV above the valence-band top and 1.82 eV below the conduction-band bottom. It takes more than one electron at once (negative U), and there the charge +1 lies 0.31 eV higher. (0/−1) lies 2.31 eV above the valence-band top and 0.68 eV below the conduction-band bottom. (−1/−2) lies 2.40 eV above the valence-band top and 0.59 eV below the conduction-band bottom.", "Counting from the valence-band top, the study from r²SCAN+rVV10's energies, in HSE06's gap of 2.4 eV, has (+2/0) at 0.74 eV; (0/−1) at 1.82 eV; (−1/−2) at 1.93 eV. That puts (+2/0) 1.64 eV, (0/−1) 0.56 eV and (−1/−2) 0.44 eV below HSE06's conduction-band bottom.", "At a charge of +2, its 3 nearest Ga (at first 2.46 Å away) move about 0.55 Å outwards. At a charge of 0, its 3 nearest Ga (at first 2.46 Å away) move by up to 0.5 Å outwards and 0.4 Å inwards. At a charge of −1, with one unpaired electron and 50% of the atoms' spin on two Ga, its 3 nearest Ga (at first 2.46 Å away) move by 0.2 to 0.6 Å inwards. At a charge of −2, its 3 nearest Ga (at first 2.46 Å away) move by 0.3 to 0.7 Å inwards.", "The study in r²SCAN has these doubts, which the hybrid hasn't tested. With the Fermi level at the valence-band top, S on Se's site and a distant vacancy of S together cost 1.7 eV less, so there this vacancy may turn into such a pair.", "The charge −1 is stable by only 0.04 eV, which is within this method's error, so it may not be stable at all."]}, "run_times": {"this_property": ["Our DFT code, r²SCAN DFPT permittivity and Born charges with their ground state (7 atoms, 98 k-points, further k-points of its own for the field's response): 13 s on 16 vCPUs (AMD EPYC).", "Our DFT code, RPA@r²SCAN dielectric matrix at one q-point with its ground state (7 atoms, 4 k-points, 656 empty bands, 150 eV screening cutoff): 6 s on 16 vCPUs (AMD EPYC).", "Our DFT code, DD-RSH-CAM single point (7 atoms, 100 k-points): 8.4 min on 16 vCPUs (AMD EPYC).", "Our DFT code, DD-RSH-CAM's screened stand-in single point with band energies (7 atoms, 100 k-points, bands at 2 k-points): 9.8 min on 16 vCPUs (AMD EPYC).", "Our DFT code, r²SCAN single point, 2 runs (7 atoms): 6 s (100 k-points) and 8 s (256 k-points) on 4 vCPUs (AMD EPYC).", "Our DFT code, r²SCAN single point with band energies, 2 runs (7 atoms, 100 k-points): 6 s (bands at 3 k-points) and 10 s (bands at 59 k-points) on 4 vCPUs (AMD EPYC).", "Our DFT code, HSE06 single point with band energies (7 atoms, 100 k-points, bands at 2 k-points): 6.7 min on 16 vCPUs (AMD EPYC).", "Our DFT code, r²SCAN single point with band energies (7 atoms, 128 k-points, bands at 4 k-points): 10 s on 4 vCPUs (Intel Xeon).", "Our DFT code, r²SCAN DFPT Γ-point phonons, permittivity and Born charges with their ground state (7 atoms, 98 k-points, further k-points of its own for the field's response): 14 s on 16 vCPUs (AMD EPYC).", "pydefect, finite-size charge corrections, 18 runs: 2 to 3 s each on 4 vCPUs, summing to 47 s.", "Its runs, timed or not, include those on the perfect crystal, and the semilocal search for the defect's structures."]}}